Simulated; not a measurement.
{"formula": "Y4N3S", "space_group": "P6_3/mmc", "property": "orbital make-up of the electronic states", "method": {"name": "r²SCAN, with Löwdin's projections of the states", "program": "our DFT code", "known_error": "In our tests on 61 crystals, our DFT code and VASP agreed within 0.05 eV on a centre and 1 point on a share nine times in ten, but another choice of orbitals often changes a share by 10 to 60% of itself, and typically moves a centre by 0.1 eV, or by 0.3 for an early metal's d and 0.7 for a metal's p."}, "notes": ["Our DFT code projects the states on free atoms' orbitals, made orthogonal by Löwdin's method, and our own script averages over energy, so counts and shares are approximate.", "A shell's centre is the mean energy of the middle 80% of its filled states, over all its element's atoms, and its marks are the means around their 10% and 90% points. Its count includes its share of the bonds, so a formally empty shell has one too.", "What a shell has below the lowest energy that is counted, as in the 2s bands of N, O and F, is left out, so its count can be short.", "Energies are from the Fermi level, and states are counted down to −12 eV. A shell may have gaps between its marks, so its centre is a mean and needn't be a level. Weight in a distant band can pull a mark far out, and the centre too.", "Densities of states are of both spins, and are converged to about 5%, except beside narrow peaks and in dips. Those at the Fermi level are averaged over about 0.1 eV, so beside a steep edge they take in its tail.", "The rest of the states lies in shells that aren't named, such as most elements' outer s, or in no orbital, as between the atoms. Most metals' empty p shells aren't projected on, so their neighbours' counts and shares take in part of that weight.", "The d shell of Y is wide enough to take in part of the neighbours' states, so its weight in the filled states and at the Fermi level can be too high."], "caution": "The crystal's structure or ground state is in some doubt; see the notes after the results.", "values": {"filled_shells": {"Y 4d": {"electrons_per_atom": 1.6, "centre_eV": -3.76, "lower_mark_eV": -5.5, "upper_mark_eV": -1.0}, "N 2p": {"electrons_per_atom": 4.2, "centre_eV": -3.74, "lower_mark_eV": -4.8, "upper_mark_eV": -3.0}, "S 3p": {"electrons_per_atom": 4.7, "centre_eV": -4.86, "lower_mark_eV": -6.2, "upper_mark_eV": -3.2}}, "states_at_the_fermi_level_per_eV_per_atom": 0.16, "mean_states_per_eV_per_atom_in_ranges_from_the_fermi_level": {"−1.5 to 0 eV": 0.083, "−0.3 to 0 eV": 0.13, "0 to 0.3 eV": 0.23, "0 to 1.5 eV": 0.3}, "shares_at_the_fermi_level_percent": {"Y 4d": 86, "N 2p": 9, "S 3p": 2, "the rest": 3}, "states_at_the_fermi_level_per_eV_per_atom_of_its_element": {"Y 4d": 0.27, "N 2p": 0.037, "S 3p": 0.022}}, "structure": {"cell": {"a": 3.538, "c": 23.94}, "sites": [["Y", "4e", 0, 0, 0.1701], ["Y", "4f", "1/3", "2/3", 0.0564], ["N", "2a", 0, 0, 0], ["N", "4f", "1/3", "2/3", 0.6203], ["S", "2c", "1/3", "2/3", 0.25]], "relaxed_in": "r²SCAN", "starting_structure": "a calculated one from the Open Quantum Materials Database"}, "ground_state": {"method": "r²SCAN", "program": "our DFT code", "energy_above_hull_meV_per_atom": 7, "magnetic_order": "none"}, "notes_on_the_results": {"notes": ["Within 1.5 eV of the Fermi level the density of states, per eV and atom and averaged over about 0.1 eV, is highest (0.49) at +0.65 eV. It stays above half of that from +0.18 to +1.03 eV. Unaveraged, it is under 0.002, as in a gap or a very light band, from about −2.27 to −1.22 eV.", "The remaining notes are on the crystal's structure and ground state.", "Another structure of this formula, one from Alexandria in space group R-3m, lies 6 meV per atom below the crystal."]}, "run_times": {"this_property": ["Our DFT code, r²SCAN single point with density of states (16 atoms, 432 k-points, 1,323-point k-mesh for the density of states): 14 s on 16 vCPUs (Intel Xeon)."]}}